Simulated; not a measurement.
{"formula": "Sr3GaO", "space_group": "Pm-3m", "property": "phonon-limited electrical resistivity", "method": {"name": "An attempt at harmonic phonons and their coupling to the electrons by linear response in r²SCAN, without spin–orbit coupling", "program": "dft", "known_error": "In our tests, several metals that have been made had an imaginary phonon in PBEsol, and of the 48 that didn't, three had one in r²SCAN."}, "notes": ["The run wasn't on the structure given, but on the one to which it relaxes again in r²SCAN without dispersion forces or moments.", "The remaining notes are on the crystal's structure and ground state.", "r²SCAN+rVV10 can give a metal moments that are too large, or that the real one lacks, and can choose the wrong order."], "caution": "The crystal's structure or ground state is in some doubt; see the notes after the results.", "structure": {"cell": {"a": 5.099}, "sites": [["Sr", "3c", 0, 0.5, 0.5], ["Ga", "1a", 0, 0, 0], ["O", "1b", 0.5, 0.5, 0.5]], "relaxed_in": "r²SCAN+rVV10", "starting_structure": "a calculated one from the Alexandria database"}, "values": {"resistivity_300K_microohm_cm": null}, "ground_state": {"method": "r²SCAN+rVV10", "program": "dft", "energy_above_hull_meV_per_atom": 21, "magnetic_order": "antiferromagnetic"}, "notes_on_the_results": {"notes": ["No value is given. The ground state has moments, which a run in PBEsol didn't keep, and this calculation is of the crystal without them.", "In r²SCAN it has an imaginary harmonic phonon, of 4.4i meV at q = (0.5, 0.5, 0.5) in the reciprocal axes of the cell that is given. The crystal may distort, or be held by its atoms' own motion, or the functional may be wrong. A mode this small can also come from too few k-points. Over the three modes of that frequency, Sr has 100% of the atoms' mean square displacement. Of the mean square motion between Sr and its nearest neighbours (O), nearly all is across the bonds. There were 2 runs, in which the phonons' mesh, the k-points and the Fermi surface's mesh stood for supercells of the following widths. At 15, 31 and 82 Å, some phonons came out imaginary between the calculated wavevectors. At 18, 35 and 106 Å, a calculated phonon was imaginary, at 4.4i meV.", "The remaining notes are on the crystal's structure and ground state.", "In its magnetic order, a distortion strains the crystal by up to 1.4% and shifts atoms by up to 0.01 Å, which is averaged out in the structure that is given."]}, "run_times": {"this_property": ["r²SCAN single point, 2 runs (5 atoms): 5 s (5×5×5 k-mesh) and 10 s (686 k-points) on 4 vCPUs (Intel Xeon).", "r²SCAN relaxation (5 atoms, 250 k-points, 4 steps): 7 s on 4 vCPUs (Intel Xeon).", "r²SCAN DFPT electron–phonon coupling with its ground state, Boltzmann resistivity and Eliashberg equations, completed despite an imaginary phonon (5 atoms, 6×6×6 k-mesh, 3×3×3 q-mesh, 16×16×16 fine k- and q-mesh): 3.3 min on 16 vCPUs (AMD EPYC).", "r²SCAN DFPT electron–phonon coupling with its ground state, Boltzmann resistivity and Eliashberg equations, stopped early after an imaginary phonon (5 atoms, 256 k-points, 32-point q-mesh): 52 s on 16 vCPUs (AMD EPYC).", "Together these used 69 vCPU-minutes."]}}